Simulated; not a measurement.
{"formula": "MnFeSi2", "space_group": "P4/mmm", "property": "Bader charges", "method": {"name": "r²SCAN, with Bader's analysis of the density", "program": "our DFT code", "known_error": "In our tests on over 100 crystals, our DFT code's and VASP's mean charges of an element differed by 0.01 e in the median, and by about 0.3 e at most, in perchlorates, where our DFT code's match a calculation with all the electrons."}, "notes": ["A Bader charge is not an oxidation state: in a salt it's usually smaller, and in an alloy it also counts how the atoms share the space.", "Our own script averages the atoms' charges, and gives any maximum of the density on a bond between two like atoms of a non-metal or metalloid to those atoms.", "Electrons between the atoms, as in an electride, count as an atom's unless the density has a maximum there.", "The remaining notes are on the crystal's structure and ground state.", "r²SCAN puts the magnetic metals Cr, Fe and Co too low in energy beside many of their compounds, so one that has been made can seem unstable, most of all where that element is among its competing phases.", "r²SCAN can give a metal moments that are too large, or that the real one lacks, and can choose the wrong order."], "caution": "The crystal's structure or ground state is in some doubt; see the notes after the results.", "structure": {"cell": {"a": 2.748, "c": 5.508}, "sites": [["Mn", "1a", 0, 0, 0], ["Fe", "1b", 0, 0, 0.5], ["Si", "2h", 0.5, 0.5, 0.251]], "relaxed_in": "r²SCAN", "starting_structure": "a calculated one from the Alexandria database"}, "values": {"mean_charges_e": {"Mn": -0.17, "Fe": -0.52, "Si": 0.34}, "mean_basin_volumes_Å3": {"Mn": 10.3, "Fe": 10.9, "Si": 10.2}}, "ground_state": {"method": "r²SCAN", "program": "our DFT code", "energy_above_hull_meV_per_atom": 123, "magnetic_order": "ferromagnetic"}, "notes_on_the_results": {"notes": ["The remaining notes are on the crystal's structure and ground state.", "Another structure of this formula, one from the Materials Project in space group P2_1, lies 86 meV per atom below the crystal."]}, "run_times": {"this_property": ["Our DFT code, r²SCAN single point with Bader charges (4 atoms, 5,184 k-points, spin-polarised): 63 s on 4 vCPUs (AMD EPYC)."]}}